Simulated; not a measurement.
{"formula": "HfVF6", "space_group": "Fm-3m", "property": "magnetic ordering temperature, exchange couplings and magnons", "method": {"name": "r²SCAN+U (U = 1 eV on V) fit to collinear orders' energies, with a classical Monte Carlo", "program": "The DFT code and UppASD 6.0.2", "known_error": "On oxides and fluorides with a U it was mostly too low, and came within a quarter of the measured ordering temperature for 7 of 9 in our first test but only 1 of 11 in a second, where it gave 0.1 to 2 times the measured one, and it was far too high for a ferromagnetic iodide."}, "notes": ["These values belong to the calculated collinear order, which may well not be the real one, and another order would have others.", "The couplings are from the energies of collinear orders, with the relaxed crystal held. 10 runs were made, in cells of up to 32 atoms. The k-meshes have 16 to 36 points.", "The model leaves out anisotropy, which can hold a collinear order against a small gain.", "The Curie–Weiss temperature is much rougher than an ordering temperature, and can have the wrong sign where couplings compete.", "A coupling's neighbours are the number of such pairs that an atom of its first site has, on average.", "With the same couplings, quantum spins S would have mean-field and Curie–Weiss temperatures (S + 1)/S times as large as these classical ones.", "With a U the couplings and magnons may still be too strong. Classical spins order too low, which can hide that in the temperature.", "The values leave out spin–orbit coupling.", "The remaining notes are on the crystal's structure and ground state.", "In our tests on five chlorides and bromides, the gap in r²SCAN with a U was up to 1.5 eV too narrow. We have tested no fluoride, whose gap may be several eV too narrow.", "r²SCAN+U can choose the wrong magnetic order, or give one to a crystal that really has none."], "caution": "Some of these results are doubtful; see the notes after them.", "values": {"neel_temperature_K": null, "mean_field_temperature_K": null, "curie_weiss_temperature_K": -15, "model_keeps_the_order": false, "magnon_bandwidth_meV": null, "mean_spins_with_what_they_induce_μB": {"V": 3.0}, "chief_couplings": [{"pair": "V–V", "distance_Å": 5.76, "neighbours": 12, "spins": "67% opposed", "J_meV": -0.29}, {"pair": "V–V", "distance_Å": 8.14, "neighbours": 6, "spins": "parallel", "J_meV": -0.07}]}, "structure": {"cell": {"a": 8.143}, "sites": [["Hf", "4a", 0, 0, 0], ["V", "4b", 0.5, 0.5, 0.5], ["F", "24e", 0.2456, 0, 0]], "relaxed_in": "r²SCAN+U (U = 1 eV on V)", "starting_structure": "a measured one from the Crystallography Open Database"}, "ground_state": {"method": "r²SCAN+U", "program": "dft", "energy_above_hull_meV_per_atom": 0, "magnetic_order": "antiferromagnetic"}, "notes_on_the_results": {"notes": ["They are fitted to E = −Σ J e·e over pairs of unit vectors, so a positive J favours parallel spins. There are 2 couplings, out to 8.1 Å, which take in those of longer bonds. The fit misses the energies by 0.00 meV per spin, where those energies span 2.4 meV per spin. One of the orders lies 0.14 meV per spin below the calculated order.", "All of one atom's couplings add up to: V +0.74 meV. In such a sum each counts as positive where it favours this order. In the model, parallel spins lie 2.3 meV per spin above this order, with the structure held.", "Cooled in UppASD, the model ends in another collinear order, 0.14 meV per spin below this order. That gain is 27.0% of the cooled state's energy. In that state the V–V pairs at 5.76 Å that are opposed in this order have a mean cosine of −0.50, and the V–V pairs at 5.76 Å that are parallel in this order have a mean cosine of 0.00.", "In a classical Monte Carlo (UppASD) the cooled state orders at 1.4 K, against 3.9 K in mean field. Since that state isn't the collinear order that was calculated, neither of its temperatures is given as a value."]}, "run_times": {"this_property": ["r²SCAN+U single point, 8 runs (spin-polarised): from 12 s (16 atoms, 36 k-points) to 43 s (32 atoms, 16 k-points) on 4 vCPUs, summing to 3.0 min.", "r²SCAN+U single point, 2 runs (32 atoms, 16 k-points, spin-polarised): 26 to 29 s each on 16 vCPUs (Intel Xeon).", "UppASD, classical Heisenberg Monte Carlo temperature scan with the model's ground state (2 spins and 18 couplings per cell, supercells of some thousands of spins): 38 s on 16 vCPUs (AMD EPYC).", "Together these used 37 vCPU-minutes."]}}